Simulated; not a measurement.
{"formula": "TlNdS2", "space_group": "R-3m", "property": "point defect", "of": {"defect": "Tb on Nd's site"}, "method": {"name": "r²SCAN+rVV10 supercell at one k-point, searched from several starting structures in PBEsol, corrected for its size, and set against HSE06's band edges, with the 4f electrons of Tb held in the core, as many as Tb³⁺ has", "program": "VASP 6.6.1, with our DFT code for the band edges and the permittivity, and pydefect 0.10.1 for the correction", "known_error": "This sort of defect wasn't checked systematically, but donors' levels deeper than 0.1 eV were 0.4 eV from measured ones on average, and anion vacancies' 0.6 eV; any level at which the 4f shell of Tb gains or loses an electron is missing, and so is any charge that needs one; formation energies were 0.5 eV off for Schottky and Frenkel pairs, nearly all in halides, and a like calculation of neutral oxygen vacancies was 0.8 eV off."}, "notes": ["Charges from +2 to −2 were calculated, in a supercell of 48 atoms whose images lie 11.4 Å apart. There, at one mean-value k-point, away from Γ, VASP relaxed 15 defect structures with PBEsol, and then, with r²SCAN+rVV10, the best at each charge that the defect held. A relaxation stops, often at its first step in the second functional, once it is predicted to gain under 4 meV more in the first or 8 meV in the second, and that gain is counted. One that runs out of steps may have up to 50 meV left. The size correction (after Kumagai and Oba) uses a static permittivity of 20 to 27 by axis.", "The 4f electrons of Tb are held in the core, so any band edge, level or trapping that they would bring is left out.", "An electron that might trap itself beside it wasn't sought. Only the nearest neighbours are listed, so longer bonds may be left out.", "The remaining notes are on the crystal's structure and ground state.", "Nd is calculated as trivalent, with its 4f electrons held in the core, so their moment and levels are left out. Its PAW file is pslibrary's, regenerated with an added f projector that was set by agreement with VASP.", "The gap in r²SCAN+rVV10 is typically 20 to 30% too narrow, by our tests.", "The ground state's values with spin–orbit coupling are our DFT code's without it, plus the changes that VASP finds in r²SCAN, since our DFT code can't add it with our PAW files that hold 4f electrons in the core."], "caution": "Some of these results are doubtful; see the notes after them.", "values": {"host_band_gap_eV": 2.16, "stable_charges": [0], "transition_levels": [], "formation_energy_with_fermi_level_at_valence_band_top_eV": {"0": 0.04}, "formation_energy_with_fermi_level_in_mid_gap_eV": 0.04, "growth_for_these_energies": {"favours_the_defect": "most", "chemical_potentials_from_elements_at_0_K_eV": {"Tb": -4.22, "Nd": -4.01}, "in_equilibrium_with": ["solid TlTbS₂ from the Materials Project"]}}, "structure": {"cell": {"a": 4.145, "c": 22.288}, "sites": [["Tl", "3a", 0, 0, 0], ["Nd", "3b", 0, 0, 0.5], ["S", "6c", 0, 0, 0.2358]], "relaxed_in": "r²SCAN+rVV10", "starting_structure": "a calculated one from the Materials Project"}, "ground_state": {"method": "r²SCAN+rVV10", "program": "our DFT code", "energy_above_hull_meV_per_atom": 0, "magnetic_order_without_4f_moments": "none"}, "notes_on_the_results": {"notes": ["Aligned by the mean electrostatic potential, HSE06's valence-band top lies 0.19 eV below r²SCAN+rVV10's, and its conduction-band bottom 0.20 eV above r²SCAN+rVV10's, whose gap is 1.76 eV with the supercell's settings. These values leave out spin–orbit coupling, which hardly changes the ground state's gap. The 4f electrons of Nd are held in the core, so any band edge, level or trapping that they would bring is left out. Unless it is said below, a deep level stays put while those edges move, so its depth changes by that edge's shift.", "The defect is neutral at every Fermi level, with no level in the gap.", "At a charge of 0, it has 6 S at 2.77 Å, where Nd had 6 S at 2.85 Å.", "With the Fermi level at the valence-band top, the formation energy is 1.79 eV at a charge of +2. By these runs that charge is never stable, and in a larger cell the defect may not keep it."]}, "run_times": {"this_property": ["Our DFT code, r²SCAN single point, 2 runs (4 atoms): 5 s (100 k-points) and 6 s (392 k-points) on 4 vCPUs (AMD EPYC).", "Our DFT code, r²SCAN single point with band energies, 3 runs (4 atoms): from 6 s (100 k-points, bands at 42 k-points) to 8 s (100 k-points, bands at 68 k-points) on 4 vCPUs (AMD EPYC), summing to 20 s.", "Our DFT code, HSE06 single point with band energies, 2 runs (4 atoms, 100 k-points): 2.1 min (bands at 1 k-point) and 2.5 min (bands at 3 k-points) on 16 vCPUs (AMD EPYC).", "Our DFT code, r²SCAN DFPT Γ-point phonons, permittivity and Born charges with their ground state (4 atoms, 196 k-points, 256-point k-mesh for the field's response in a reduced basis, 1,920-point k-mesh for the sum of the electric susceptibility): 4.1 min on 4 vCPUs (AMD EPYC).", "pydefect, finite-size charge corrections, 14 runs: 2 s each on 4 vCPUs (AMD EPYC), summing to 28 s.", "Its runs, timed or not, include those on the perfect crystal, and any on an element, but not those behind its hull of competing phases."]}}